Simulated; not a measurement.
{"formula": "Cu3VTe3S", "space_group": "R3m", "property": "surface energy and band edges", "of": {"face": "(1 1 -2 0)", "termination": "CuTe, with CuVTeS at 2.09 Å beneath it as cut"}, "method": {"name": "r²SCAN on a slab, with HSE06 for the band edges that are marked so", "program": "dft", "known_error": "In our tests on ten faces, ionisation energies were on average 0.4 eV off in HSE06 and 0.8 in r²SCAN, and up to 1.1 and 1.7 too low (MgO), and seven faces' affinities 0.3 and 0.4 eV off on average, and up to 0.9 and 1.2; the surface energy is untested."}, "notes": ["The cut isn't flat, but goes round some atoms.", "The slab is bare and stoichiometric. A learned potential (PET-OMat) chose its cut and starting positions, from which r²SCAN relaxed it, with its middle held. A reconstruction may have been missed.", "The values leave out spin–orbit coupling.", "The remaining notes are on the crystal's structure and ground state.", "r²SCAN puts Cu's and Ag's filled d levels too high, so such a compound's gap is typically 0.6 to 1.1 eV too narrow, and can close."], "structure": {"cell": {"a": 8.055, "c": 10.308}, "sites": [["Cu", "9b", 0.1599, 0.8401, 0], ["V", "3a", 0, 0, 0.1677], ["Te", "9b", 0.1727, 0.8273, 0.2496], ["S", "3a", 0, 0, 0.9538]], "relaxed_in": "r²SCAN", "starting_structure": "a calculated one, made by putting other elements into a structure from the Materials Project or the Crystallography Open Database and relaxing it with the learned potential PET-OMat", "slab": {"atoms": 40, "thickness_A": 20.1, "surface_cell": {"a": 5.78, "b": 8.3, "gamma": 87.6}}}, "values": {"surface_energy_J_per_m2": 0.56, "ionisation_energy_eV": 4.32, "electron_affinity_eV": 3.72, "ionisation_energy_hse06_eV": 4.55, "electron_affinity_hse06_eV": 3.51, "gap_at_face_eV": 0.6, "tensile_surface_stress_averaged_over_directions_N_per_m": 0.1, "outer_atoms_move_out_from_slab_middle_A": {"Cu": -0.31, "Te": 0.0}}, "ground_state": {"method": "r²SCAN", "program": "dft", "energy_above_hull_meV_per_atom": 3, "magnetic_order": "none"}, "notes_on_the_results": {"notes": ["The cut breaks 4.2 Cu–S (2.28 Å) and 4.2 Cu–Te (2.58 Å) bonds per nm², besides 4.2 Cu–V (2.82 Å) contacts, for the two new faces together.", "Another cut of this face gives 0.59 J/m²."]}, "run_times": {"this_property": ["The learned potential PET-OMat, first guess at the structure, which DFT may not use (8 atoms): 10 s on 4 vCPUs (AMD EPYC).", "The learned potential PET-OMat, screening and relaxations of candidate slabs, 3 runs (at most 128 atoms): from 63 s (1 face) to 4.0 min (12 faces) on 16 vCPUs, summing to 6.3 min.", "r²SCAN single point, 16 runs: from 19 s (16 atoms, 96 k-points) to 3.5 min (48 atoms, 49 k-points, cell with vacuum) on 16 vCPUs (Intel Xeon), summing to 23 min.", "r²SCAN single point, 7 runs: from 25 s (8 atoms, 150 k-points) to 5.6 min (8 atoms, 980 k-points) on 4 vCPUs (Intel Xeon), summing to 11 min.", "r²SCAN relaxation in a fixed cell, 9 runs (cell with vacuum): from 16 s (24 atoms, 12 k-points, 4 steps) to 2.5 min (64 atoms, 9 k-points, 4 steps) on 16 vCPUs, summing to 11 min.", "r²SCAN single point with band energies, 4 runs (cell with vacuum): from 2.9 min (40 atoms, 20 k-points, bands at 29 k-points) to 4.0 min (64 atoms, 16 k-points, bands at 16 k-points) on 16 vCPUs (Intel Xeon), summing to 14 min.", "r²SCAN single point with band energies (8 atoms, 108 k-points, bands at 1 k-point): 13 s on 4 vCPUs (Intel Xeon).", "HSE06 single point with band energies (8 atoms, 108 k-points, bands at 5 k-points): 52 s on 16 vCPUs (AMD EPYC).", "HSE06 single point (8 atoms, 108 k-points): 41 s on 16 vCPUs (AMD EPYC).", "HSE06 single point, 4 runs (cell with vacuum): from 1.7 min (24 atoms, 6 k-points) to 4.7 min (32 atoms, 9 k-points) on 16 vCPUs (Intel Xeon), summing to 12 min.", "Together these used 19 vCPU-hours.", "These runs were for 5 cuts of its faces together."]}}